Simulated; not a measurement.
{"fragment": "N2O", "formula": "N2O", "covered_by": "Me-amd*, 4 in the cell, or 2.5 a nm²", "abbreviations": {"Me-amd": "N,N'-dimethylacetamidinate, C4H9N2"}, "face": "Ir(111)", "about": "Part of a network of reactions for the thermal atomic layer deposition of Ir on itself. The slab was cut from the crystal at rev-vdW-DF2's lattice (a = 3.859 Å), and is 11.1 Å thick, with its lowest 67% of atoms held. In rev-vdW-DF2's tests of this slab with Cl, CO and an adatom, a finer k-mesh than the energies' moved an energy of adsorption by up to 0.02 eV (1.0%), a wider cell (where the site was the same) by 0.05 eV (2.3%), and more held layers by 0.06 eV (2.9%), where the percentages are of those energies' mean size.", "method": "Plane-wave PAW DFT in our DFT code. rev-vdW-DF2 made the structures and vibrations, from starts that learned potentials proposed, and r²SCAN+rVV10, optB88-vdW and RPBE are single points on those structures. optB88-vdW is close kin to rev-vdW-DF2, so their agreement shows little. RPBE has no dispersion, so it binds large fragments too weakly, to the slab and to each other. A star marks what is adsorbed. Energies are electronic, with no zero-point energy unless they say so. PET-MAD ran with D3 dispersion. The slab is Ir150, with its lowest 100 atoms held, in a cell of 1.61 nm² by 30 Å, with a dipole correction. Its k-mesh is 2×2 shifted for structures and 3×3 shifted for energies, which are extrapolated from a Gaussian smearing of 0.2 eV. Each energy had a search for lower electronic states. rev-vdW-DF2's also tested for a magnet, and the other methods have spin only where it found one. In a bond or a structure the slab's atoms are marked (s) and the layer's (l), and z is from the slab's highest atom under the layer alone. Atoms count as bonded within 1.22 times the sum of their covalent radii plus 0.1 Å, and hollows of different stacking aren't told apart. Wavenumbers are with the slab held still, so by the reduced mass the stretch of a bond to one of its atoms is too low, by up to about half where that atom is much the lighter. The layer is held still too, so the stretch of a heavy atom's bond to one of its light atoms can be several times too low. The layer's copies are spectators, and whatever the equation names is added to them. Every structure has that same count, which stay whole on the slab but are arranged anew, and its energy is taken against the layer alone, as its own search arranged it, which needn't be the lowest way. What is added can squeeze the spectators into the rest of a small cell, which can cost more than on a wide face at this coverage. Only a metal atom that is added, bare or in a complex, may bond to spectators, and not if one of its ligands is their like. Any other bond to one counts as another species, and so as another step. Whether such a layer would form, or last at a process's temperature, isn't tested here.", "the_layer_alone_in_rev-vdW-DF2": {"copies_by_their_bonds": {"N to 1 Ir (×2)": 4}}, "known_errors": ["Against 9 binding energies of H, O and small molecules on Ru, Rh and Ir, derived from measurements, the mean absolute error was 0.33 eV (29% of the mean size) in rev-vdW-DF2, 0.49 (43%) in r²SCAN+rVV10, 0.33 (29%) in optB88-vdW and 0.29 (25%) in RPBE. In rev-vdW-DF2, all of them were too strong. RPBE's error is mostly that of NH₃ and two alkanes, which it binds too weakly or not at all. In rev-vdW-DF2, 7 differences between them of over 0.2 eV (0.61 on average) were 25% off, and 100% had the right sign. So rev-vdW-DF2 missed our pass mark (0.2 eV and 25%, with differences under 50% off and 85% right in sign). Trends between faces are barely tested. No measured case had a halogen, a precursor or a large ligand, or was on Mo or a compound.", "That check is of clean faces. Among spectators only two values were checked, water's binding among O on Ru and CO's barrier to burning among O on Rh (with 0.44 of a layer, against the measured 0.5), and the mean absolute error was 0.18 eV (20% of the mean size) in rev-vdW-DF2, 0.33 (37%) in r²SCAN+rVV10, 0.18 (21%) in optB88-vdW and 0.27 (30%) in RPBE. These are too few for a pass.", "A lower arrangement may exist. A fragment that is no step's reactant has seldom had such a start.", "Of 161 random states and tops on covered faces, a search twice as long from another seed found one lower by over 0.1 eV for 29 (18%), by 1.12 eV at most, and only a higher one for 25. It found one for 1 of the 2 that had none.", "In 14 random cases with no spin in the narrower cells, VASP's r²SCAN+rVV10 gave the saddles' heights over their two ends within 0.008 eV of this program's on average (1.0% of their mean size), and 0.04 eV at worst."], "search": "The learned potential PET-MAD relaxed 56 starts, and then 32 changes to the lowest. The starts brought the free molecule down onto the layer or into a hole in it, or took its poses from the clean face, so a lower form may lie behind a barrier. Another learned potential relaxed the lowest again. DFT relaxed 6 of the proposed structures. The given state is from one that was taken from the path of a step.", "reaction": "N2O(g) → N2O*", "its_energy_eV": {"covered": {"rev-vdW-DF2": -1.06, "r²SCAN+rVV10": -1.25, "optB88-vdW": -1.14, "RPBE": -0.05, "range": "1.20 eV, 137% of their mean size (0.19 eV without RPBE)", "signs": "agree"}, "clean": {"rev-vdW-DF2": -0.56, "r²SCAN+rVV10": -0.74, "optB88-vdW": -0.59, "RPBE": 0.26}}, "rise_from_the_clean_face_eV": {"rev-vdW-DF2": -0.5, "r²SCAN+rVV10": -0.5, "optB88-vdW": -0.55, "RPBE": -0.31, "range": "0.24 eV, 52% of their mean size (0.05 eV without RPBE)", "signs": "agree"}, "entrance": "PET-MAD pressed the molecule through the layer onto the slab and lifted it off in several ways, and DFT relaxed only the highest point of the lowest one or two, with the height of its centre held and springs that keep its bonds from stretching far, which can raise it. A point whose layer then moved by over 0.8 Å is passed over, so the easiest way in may be lower. It lay 3.6 Å from the slab, and at -0.31 eV against the free molecule in rev-vdW-DF2. So no clear barrier over the gas was seen, but the potential may hide one further in.", "in_rev-vdW-DF2": {"bonded": "N to 1 Ir; O to 1 Ir", "bonded_on_the_clean_face": "N to 1 Ir; O to 1 Ir", "bonds_to_the_slab_Å": {"N1–Ir(s)": [2.01], "O3–Ir(s)": [2.06]}, "own_bonds_Å": {"N1–N2": 1.22, "N2–O3": 1.38}, "bader_charge_e": -0.86, "bader_charges_e": {"N1": -0.34, "N2": 0.07, "O3": -0.59}, "work_function_eV": {"the_layer_alone": 3.1, "with_it": 3.3}, "wavenumbers_cm-1": "120 165 201 346 411 428 594 728 1494", "to_the_nearest_spectators_Å": ["O3–C(l) 2.66", "O3–H(l) 2.84", "N1–C(l) 2.86"], "structure_Å": "N1 0.00 0.00 1.96; N2 -0.62 -0.83 2.60; O3 -1.39 -1.80 1.99; Ir(s) 0.05 0.28 -0.02; Ir(s) -1.34 -2.01 -0.06; C(l) -1.31 -4.36 2.67; H(l) -4.13 -1.06 2.26; C(l) 0.02 2.77 2.67"}, "notes": ["Some of the clean face's values are from a cell of another width."], "run_times": ["a search for a fragment's layers with the learned potential PET-MAD (270 atoms): 10,262 s on 16 vCPUs (AMD EPYC).", "anneals by molecular dynamics, and relaxations with a learned potential, and not DFT (210 atoms): 48 s on one shared H100.", "relaxations with a learned potential, and not DFT, 2 runs (210 to 213 atoms): 1 to 2 s each on one shared H100.", "rev-vdW-DF2 relaxation of a slab in our DFT code, 10 runs (210 to 213 atoms): 426 to 1,186 s each on 16 vCPUs (AMD EPYC, Intel Xeon).", "rev-vdW-DF2 single point on a slab in our DFT code, with a search for lower electronic states, 3 runs (210 to 213 atoms): 860 to 1,086 s each on 32 vCPUs (AMD EPYC, Intel Xeon).", "a search for a fragment's poses with the learned potential PET-MAD (153 atoms): 1,184 s on 16 vCPUs (AMD EPYC).", "a search for a fragment's poses among spectators with the learned potential PET-MAD (213 atoms): 1,816 s on 16 vCPUs (AMD EPYC).", "r²SCAN+rVV10 single point on a slab in our DFT code, with a search for lower electronic states, 3 runs (210 to 213 atoms): 361 to 612 s each on 32 vCPUs (AMD EPYC, Intel Xeon).", "optB88-vdW single point on a slab in our DFT code, with a search for lower electronic states, 3 runs (210 to 213 atoms): 160 to 273 s each on 32 vCPUs (AMD EPYC, Intel Xeon).", "RPBE single point on a slab in our DFT code, with a search for lower electronic states, 3 runs (210 to 213 atoms): 135 to 217 s each on 32 vCPUs (AMD EPYC, Intel Xeon).", "rev-vdW-DF2 single point on a slab in our DFT code, with a search for lower electronic states (210 atoms): 254 s on 16 vCPUs (Intel Xeon).", "rev-vdW-DF2 force constants of an adsorbate by finite differences in our DFT code (213 atoms): 1,587 s on 16 vCPUs (Intel Xeon).", "rev-vdW-DF2 relaxation with a molecule's height held in our DFT code, with the learned potential PET-MAD choosing the steps, 2 runs (213 atoms): 543 to 1,023 s each on 16 vCPUs (AMD EPYC, Intel Xeon)."]}